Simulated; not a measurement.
{"material": "amorphous SiO₂/largely crystalline HfO₂ with an oxide layer of 50% Ra and 50% Yb", "family": "dipole layers between amorphous silica and largely crystalline hafnia", "design": {"dopant": "Yb", "codopant": "Ra", "share": 50}, "added_cations_1e14_per_cm2": {"Ra": 3.63, "Yb": 3.63}, "method": "Learned potentials made this structure. NEP89 quenched the two films, and PET-MAD relaxed them, and then, with every mass set to 25 u, melted the middle of the stack at 5000 K, held it at 3200 K for 4.5 ps, cooled it to 1400 K in 9 ps and then to 100 K, and relaxed it. r²SCAN in VASP at 420 eV (PAW, Γ point, dipole correction) then relaxed it for up to 12 steps, towards 0.12 eV/Å. Atoms tagged 0 stayed where the potentials put them, and those tagged 2 moved as one body. A threshold shift is the vacuum step of a blank, which is the same stack with a layer of HfO₂, less this stack's. The learned potential is poor for open 4f shells, so it melted Lu in place of Yb, and only the DFT relaxation tells the two apart. There Yb is trivalent, with its 4f electrons held in the core, so their levels are left out of the gap. Our DFT code has no PAW file of Eu, Gd or Yb with 4f in the core, so VASP calculated these cells. The undoped ones are our DFT code's.", "check_against_measurements": "This method missed its check: for six elements, differences between mean shifts were 0.32 V off, where 0.25 was allowed and predicting no change gives 0.44. That supports a large change's direction, and not its size. The other quantities are unchecked. No measured shift was compared for Ra. No measured shift was compared for Yb.", "limits": "There is no silicon channel, gate metal or fixed charge, and the layer was put at the interface by hand. The potentials have no explicit long-range electrostatics. PET-MAD's energies favour large dipoles more than r²SCAN's do, so it probably exaggerates differences between layers. The slab's free faces can set its gap. The melt's height is fixed by an assumed volume for each oxide, which the added thickness mostly repeats.", "note": "This is one small glass. Its step scatters from glass to glass by 0.6 to 1.2 V, depending on the layer, so only the mean of many is a prediction. A state's shares are of its weight inside VASP's PAW spheres, and another division would give other shares.", "zero_of_the_shifts": "The blank only adds HfO₂ to HfO₂, which should shift nothing, yet its vacuum step lies 0.26 ± 0.05 V from that of the stack with no layer, for an unknown cause. So the zero of these shifts is unsure by about that much, and those from the blank were mostly more negative than the measured ones.", "threshold_shift_of_all_cells_V": {"mean": -0.791, "standard_error": 0.085, "cells": 128, "mean_from_the_stack_with_no_layer": -0.526}, "r2SCAN": {"vacuum_step_hafnia_less_silica_eV": 0.938, "slab_gap_eV": 3.172, "highest_filled_state_shares": {"O": 0.95, "Si": 0.0, "Hf": 0.05, "Ra": 0.0, "Yb": 0.0}, "lowest_empty_state_shares": {"O": 0.51, "Si": 0.27, "Hf": 0.04, "Ra": 0.04, "Yb": 0.15}, "threshold_shift_V": -2.333, "largest_force_left_eV_per_angstrom": 1.409, "dopants": {"Ra": {"effective_coordination_number": 6.62, "oxygen_bond_angstrom": 2.865, "share_of_its_oxygens_on_Si": 0.14, "share_of_its_oxygens_on_Hf": 0.86}, "Yb": {"effective_coordination_number": 4.46, "oxygen_bond_angstrom": 2.176, "share_of_its_oxygens_on_Si": 0.5, "share_of_its_oxygens_on_Hf": 0.5}}, "Si_O_Si_bridges": 44, "oxygens_on_one_Si": 8, "O_O_bonds": 0}, "structure_from_the_learned_potentials": {"cell_angstrom": [10.5, 10.5, 30.0], "elements": "O O Si O Si O O O O O Si Si O O O O O O O Si O O Si O O O O O Si O O O O Si O Si O Si O O Si O O O Si O O O Si O Si Si Si Si Si O O O O O O O O O Si Si Si Si O Si O Si O O O Hf O O O O O O O Hf Hf O O O O O Hf Hf O O O O O O Hf Hf O O Hf O Hf O O Hf Hf O Hf Hf O O Hf O Hf O O Hf O O O O O O Hf O Hf O O Hf O O O Hf O Hf Hf O O Hf Hf O Ra O O O O Yb Ra O Yb O O Ra Yb Yb Ra O O O", "tags": "111011001000011111000100110010101011101010011011010000000011000001111111212212121112222111212211112111111221122112221222212122221122111211222112111111111111111111", "positions_angstrom": [[2.697, 0.473, 13.217], [10.286, 4.235, 9.803], [2.456, 0.266, 9.63], [2.556, 7.418, 8.946], [3.446, 1.368, 12.133], [8.835, 2.403, 13.088], [2.048, 0.667, 8.119], [3.734, 3.728, 6.186], [1.322, 9.671, 10.087], [0.396, 8.59, 7.902], [4.088, 7.032, 8.596], [5.14, 9.681, 7.067], [4.251, 5.845, 7.508], [4.878, 0.687, 11.738], [3.727, 2.393, 15.174], [8.65, 6.149, 11.147], [0.111, 7.382, 10.114], [0.426, 5.585, 12.13], [7.866, 5.01, 7.797], [4.957, 4.532, 6.87], [5.914, 10.472, 8.268], [8.24, 10.498, 9.513], [1.022, 4.642, 8.759], [4.654, 8.32, 7.806], [7.147, 4.281, 12.562], [6.296, 9.148, 10.47], [7.579, 8.41, 8.097], [7.849, 2.363, 8.536], [10.096, 1.838, 12.203], [9.134, 9.117, 6.025], [2.56, 1.469, 10.725], [1.551, 3.405, 7.848], [6.956, 4.488, 10.076], [1.189, 8.236, 9.25], [7.196, 1.95, 11.126], [10.037, 6.855, 11.529], [4.481, 8.622, 12.128], [7.139, 3.821, 8.616], [2.247, 7.613, 11.604], [9.204, 5.132, 5.654], [0.774, 4.373, 11.126], [6.347, 9.361, 5.991], [3.873, 10.435, 6.394], [2.033, 4.756, 10.102], [4.906, 9.725, 11.042], [7.524, 7.031, 5.91], [6.273, 6.507, 11.961], [3.918, 6.266, 13.011], [2.306, 0.413, 6.536], [3.819, 9.901, 9.824], [7.704, 5.474, 6.248], [7.001, 9.549, 9.092], [0.225, 5.644, 6.041], [2.143, 3.384, 6.306], [7.676, 8.526, 6.472], [5.615, 3.677, 8.087], [6.231, 4.824, 5.842], [2.024, 1.841, 5.802], [4.498, 6.754, 10.168], [0.069, 0.507, 12.859], [0.423, 7.21, 5.585], [0.58, 5.734, 7.635], [1.295, 9.807, 5.87], [1.266, 4.502, 5.477], [0.193, 8.676, 6.31], [3.783, 7.187, 11.638], [7.257, 5.412, 11.347], [8.252, 1.547, 9.925], [9.701, 1.777, 10.621], [7.318, 2.66, 12.591], [3.768, 2.888, 12.755], [4.808, 2.951, 14.085], [9.275, 6.84, 22.689], [9.851, 6.166, 18.673], [7.526, 9.593, 24.462], [5.778, 8.304, 24.082], [2.119, 1.654, 18.282], [2.28, 4.32, 22.499], [5.795, 1.47, 19.334], [4.029, 1.91, 24.521], [5.186, 6.688, 18.098], [7.86, 8.348, 16.366], [5.905, 4.489, 19.304], [9.282, 3.061, 24.087], [0.527, 0.476, 22.988], [5.784, 4.312, 22.502], [0.531, 1.91, 24.516], [0.466, 5.552, 20.935], [0.229, 3.012, 20.19], [4.747, 9.566, 17.93], [9.276, 8.305, 24.081], [9.306, 4.652, 20.157], [4.023, 9.594, 24.457], [7.527, 7.152, 24.509], [4.052, 0.37, 20.891], [5.255, 4.401, 14.667], [2.186, 6.548, 19.267], [7.658, 5.929, 20.758], [7.527, 5.721, 22.982], [5.91, 6.162, 13.884], [7.625, 0.23, 20.828], [7.776, 6.361, 14.437], [5.77, 6.515, 20.062], [3.452, 3.001, 20.242], [3.244, 8.199, 18.838], [4.025, 7.154, 24.508], [4.027, 4.349, 24.454], [2.302, 1.034, 20.164], [0.325, 2.606, 17.903], [0.523, 9.595, 24.453], [4.026, 5.723, 22.982], [6.056, 8.249, 17.16], [7.873, 3.048, 20.619], [7.532, 1.908, 24.523], [4.028, 0.476, 22.994], [0.529, 4.351, 24.45], [1.066, 6.091, 17.46], [5.781, 9.563, 22.504], [2.278, 6.842, 22.684], [5.782, 3.058, 24.089], [2.28, 1.59, 22.7], [2.088, 9.686, 19.229], [5.777, 6.836, 22.692], [6.891, 8.39, 19.173], [2.275, 9.566, 22.498], [9.28, 4.315, 22.499], [2.28, 3.062, 24.085], [5.781, 1.587, 22.707], [5.778, 10.018, 20.071], [9.169, 3.709, 18.281], [9.278, 1.591, 22.703], [7.529, 0.473, 22.995], [4.062, 5.614, 20.869], [0.761, 2.473, 15.927], [2.405, 7.644, 16.968], [2.276, 8.306, 24.078], [1.611, 4.297, 18.291], [5.802, 3.003, 20.542], [0.527, 5.725, 22.977], [7.532, 4.349, 24.457], [9.272, 9.566, 22.502], [9.213, 1.516, 20.328], [2.268, 4.729, 20.355], [0.528, 7.155, 24.504], [4.133, 3.607, 17.514], [5.112, 7.411, 15.358], [0.768, 3.102, 12.232], [10.231, 6.374, 15.998], [9.922, 7.982, 12.67], [2.906, 7.027, 14.896], [2.297, 0.027, 16.075], [2.194, 5.141, 15.614], [9.293, 7.749, 14.802], [0.44, 0.508, 20.912], [1.461, 8.515, 14.514], [7.945, 5.372, 16.916], [1.815, 3.431, 14.473], [1.3, 9.288, 12.565], [9.667, 8.453, 20.052], [6.18, 2.176, 13.665], [9.731, 1.001, 18.508], [4.606, 8.224, 20.326]]}, "structure_after_r2SCAN": {"cell_angstrom": [10.5, 10.5, 30.0], "elements": "O O Si O Si O O O O O Si Si O O O O O O O Si O O Si O O O O O Si O O O O Si O Si O Si O O Si O O O Si O O O Si O Si Si Si Si Si O O O O O O O O O Si Si Si Si O Si O Si O O O Hf O O O O O O O Hf Hf O O O O O Hf Hf O O O O O O Hf Hf O O Hf O Hf O O Hf Hf O Hf Hf O O Hf O Hf O O Hf O O O O O O Hf O Hf O O Hf O O O Hf O Hf Hf O O Hf Hf O Ra O O O O Yb Ra O Yb O O Ra Yb Yb Ra O O O", "tags": "111011001000011111000100110010101011101010011011010000000011000001111111212212121112222111212211112111111221122112221222212122221122111211222112111111111111111111", "positions_angstrom": [[2.814, 0.442, 12.993], [10.317, 4.24, 9.819], [2.516, 0.209, 9.605], [2.556, 7.418, 8.946], [3.675, 1.293, 11.942], [9.085, 2.46, 12.972], [2.048, 0.667, 8.119], [3.734, 3.728, 6.186], [1.356, 9.658, 10.089], [0.396, 8.59, 7.902], [4.088, 7.032, 8.596], [5.14, 9.681, 7.067], [4.251, 5.845, 7.508], [5.074, 0.54, 11.625], [4.177, 1.794, 14.952], [8.649, 6.143, 11.037], [0.132, 7.375, 10.113], [0.408, 5.568, 12.124], [7.866, 5.01, 7.797], [4.957, 4.532, 6.87], [5.914, 10.472, 8.268], [8.255, 10.48, 9.485], [1.022, 4.642, 8.759], [4.654, 8.32, 7.806], [7.358, 4.259, 12.56], [6.336, 8.988, 10.417], [7.579, 8.41, 8.097], [7.849, 2.363, 8.536], [10.271, 1.839, 12.022], [9.134, 9.117, 6.025], [2.782, 1.485, 10.567], [1.551, 3.405, 7.848], [6.927, 4.481, 10.084], [1.189, 8.236, 9.25], [7.339, 1.942, 11.086], [10.011, 6.838, 11.505], [4.501, 8.512, 12.13], [7.139, 3.821, 8.616], [2.255, 7.528, 11.652], [9.204, 5.132, 5.654], [0.859, 4.392, 11.115], [6.347, 9.361, 5.991], [3.873, 10.435, 6.394], [2.07, 4.812, 10.06], [4.954, 9.552, 11.008], [7.524, 7.031, 5.91], [6.348, 6.48, 12.084], [3.895, 6.062, 12.957], [2.306, 0.413, 6.536], [3.841, 9.78, 9.814], [7.704, 5.474, 6.248], [7.001, 9.549, 9.092], [0.225, 5.644, 6.041], [2.143, 3.384, 6.306], [7.676, 8.526, 6.472], [5.615, 3.677, 8.087], [6.231, 4.824, 5.842], [2.024, 1.841, 5.802], [4.512, 6.718, 10.159], [0.236, 0.525, 12.697], [0.423, 7.21, 5.585], [0.58, 5.734, 7.635], [1.295, 9.807, 5.87], [1.266, 4.502, 5.477], [0.193, 8.676, 6.31], [3.794, 7.072, 11.672], [7.271, 5.405, 11.362], [8.333, 1.528, 9.862], [9.818, 1.744, 10.464], [7.544, 2.65, 12.522], [4.078, 2.745, 12.6], [5.048, 2.698, 13.954], [9.893, 5.596, 22.261], [10.32, 5.048, 18.175], [8.144, 8.349, 24.035], [6.396, 7.06, 23.655], [2.615, 0.416, 17.928], [2.898, 3.076, 22.071], [6.41, 0.25, 19.023], [4.647, 0.666, 24.094], [6.194, 5.51, 17.464], [8.628, 8.294, 16.479], [6.57, 3.289, 18.796], [9.9, 1.818, 23.659], [1.145, -0.768, 22.56], [6.401, 3.068, 22.074], [1.149, 0.666, 24.088], [1.09, 4.377, 20.473], [0.738, 1.843, 19.833], [5.411, 8.406, 17.711], [9.894, 7.061, 23.653], [9.871, 3.51, 19.702], [4.641, 8.35, 24.029], [8.145, 5.909, 24.082], [4.638, -0.882, 20.501], [5.378, 4.144, 14.587], [2.971, 5.231, 18.685], [8.25, 4.724, 20.361], [8.145, 4.477, 22.555], [5.869, 6.028, 13.994], [8.229, -0.969, 20.463], [7.614, 6.31, 15.006], [6.477, 5.312, 19.52], [4.013, 1.774, 19.827], [3.861, 7.051, 18.385], [4.642, 5.911, 24.081], [4.645, 3.106, 24.027], [2.902, -0.177, 19.796], [0.829, 1.349, 17.618], [1.141, 8.352, 24.026], [4.644, 4.48, 22.555], [6.887, 7.339, 16.792], [8.433, 1.9, 20.21], [8.149, 0.664, 24.096], [4.646, -0.768, 22.567], [1.147, 3.107, 24.022], [1.523, 4.937, 17.182], [6.399, 8.319, 22.076], [2.896, 5.599, 22.257], [6.4, 1.815, 23.662], [2.898, 0.347, 22.273], [2.704, 8.458, 18.889], [6.395, 5.593, 22.265], [7.499, 7.214, 18.888], [2.893, 8.322, 22.071], [9.898, 3.072, 22.072], [2.898, 1.818, 23.657], [6.398, 0.343, 22.28], [6.373, 8.814, 19.739], [9.724, 2.591, 17.88], [9.896, 0.347, 22.275], [8.147, -0.77, 22.568], [4.732, 4.329, 20.404], [0.994, 1.278, 15.635], [2.76, 6.604, 16.599], [2.894, 7.063, 23.65], [2.023, 3.108, 17.952], [6.37, 1.854, 20.097], [1.144, 4.482, 22.549], [8.15, 3.105, 24.03], [9.889, 8.322, 22.074], [9.768, 0.376, 20.04], [2.878, 3.497, 19.966], [1.146, 5.911, 24.077], [4.591, 3.121, 17.183], [5.224, 7.362, 15.225], [0.96, 3.04, 12.063], [10.906, 5.774, 15.49], [9.883, 7.944, 12.652], [2.256, 6.263, 14.588], [3.556, -0.96, 15.879], [2.335, 4.136, 15.321], [9.718, 7.447, 14.953], [1.059, -0.664, 20.513], [1.349, 8.254, 14.538], [8.531, 3.803, 16.07], [2.045, 2.323, 14.307], [1.305, 9.169, 12.656], [10.175, 7.457, 19.498], [6.52, 2.045, 13.61], [10.18, -0.174, 18.222], [5.186, 6.909, 19.858]]}, "run_times": ["melt and quench of 2 cells with the learned potential PET-MAD, 64 runs (162 atoms): 2,057 to 6,083 s each on 4 vCPUs (AMD EPYC, Intel Xeon).", "r²SCAN relaxation in VASP, 128 runs (162 atoms): 1,213 to 7,098 s each on 16 vCPUs (AMD EPYC, Intel Xeon).", "HSE06 single point in VASP, 4 runs (162 atoms): 1,849 to 2,240 s each on 16 vCPUs (AMD EPYC, Intel Xeon)."]}